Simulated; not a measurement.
{"fragment": "O", "formula": "O", "covered_by": "I*, 7 in the cell, or 6.3 a nm²", "face": "Mo(321)", "about": "Part of a network of reactions for the thermal atomic layer deposition of Mo on itself. The slab was cut from the crystal at rev-vdW-DF2's lattice (a = 3.149 Å), and is 8.2 Å thick, with its lowest 45% of atoms held. It has narrow (110) terraces, between close-packed steps. In rev-vdW-DF2's tests of this slab with Cl, CO and an adatom, a finer k-mesh than the energies' moved an energy of adsorption by up to 0.02 eV (0.9%), a wider cell (where the site was the same) by 0.010 eV (0.5%), and more held layers by 0.007 eV (0.4%), where the percentages are of those energies' mean size.", "method": "Plane-wave PAW DFT in our DFT code. rev-vdW-DF2 made the structures and vibrations, from starts that learned potentials proposed, and r²SCAN+rVV10, optB88-vdW and RPBE are single points on those structures. optB88-vdW is close kin to rev-vdW-DF2, so their agreement shows little. RPBE has no dispersion, so it binds large fragments too weakly, to the slab and to each other. A star marks what is adsorbed. Energies are electronic, with no zero-point energy unless they say so. PET-MAD ran with D3 dispersion. The slab is Mo66, with its lowest 30 atoms held, in a cell of 1.11 nm² by 25 Å, with a dipole correction. Its k-mesh is 2×2 shifted for structures and 3×3 for energies, which are extrapolated from a Gaussian smearing of 0.2 eV. Each energy had a search for lower electronic states. rev-vdW-DF2's also tested for a magnet, and the other methods have spin only where it found one. In a bond or a structure the slab's atoms are marked (s) and the layer's (l), and z is from the slab's highest atom under the layer alone. Atoms count as bonded within 1.22 times the sum of their covalent radii plus 0.1 Å, and hollows of different stacking aren't told apart. Wavenumbers are with the slab held still, so by the reduced mass the stretch of a bond to one of its atoms is too low, by up to about half where that atom is much the lighter. The layer is held still too, so the stretch of a heavy atom's bond to one of its light atoms can be several times too low. The layer's copies are spectators, and whatever the equation names is added to them. Every structure has that same count, which stay whole on the slab but are arranged anew, and its energy is taken against the layer alone, as its own search arranged it, which needn't be the lowest way. What is added can squeeze the spectators into the rest of a small cell, which can cost more than on a wide face at this coverage. Only a metal atom that is added, bare or in a complex, may bond to spectators, and not if one of its ligands is their like. Any other bond to one counts as another species, and so as another step. Whether such a layer would form, or last at a process's temperature, isn't tested here.", "the_layer_alone_in_rev-vdW-DF2": {"copies_by_their_bonds": {"I to 3 Mo": 3, "I to 2 Mo": 3, "I to 5 Mo": 1}}, "known_errors": ["Against 9 binding energies of H, O and small molecules on Ru, Rh and Ir, derived from measurements, the mean absolute error was 0.33 eV (29% of the mean size) in rev-vdW-DF2, 0.49 (43%) in r²SCAN+rVV10, 0.33 (29%) in optB88-vdW and 0.29 (25%) in RPBE. In rev-vdW-DF2, all of them were too strong. RPBE's error is mostly that of NH₃ and two alkanes, which it binds too weakly or not at all. In rev-vdW-DF2, 7 differences between them of over 0.2 eV (0.61 on average) were 25% off, and 100% had the right sign. So rev-vdW-DF2 missed our pass mark (0.2 eV and 25%, with differences under 50% off and 85% right in sign). Trends between faces are barely tested. No measured case had a halogen, a precursor or a large ligand, or was on Mo or a compound.", "That check is of clean faces. Among spectators only two values were checked, water's binding among O on Ru and CO's barrier to burning among O on Rh (with 0.44 of a layer, against the measured 0.5), and the mean absolute error was 0.18 eV (20% of the mean size) in rev-vdW-DF2, 0.33 (37%) in r²SCAN+rVV10, 0.18 (21%) in optB88-vdW and 0.27 (30%) in RPBE. These are too few for a pass.", "A lower arrangement may exist. A fragment that is no step's reactant has seldom had such a start.", "Of 161 random states and tops on covered faces, a search twice as long from another seed found one lower by over 0.1 eV for 29 (18%), by 1.12 eV at most, and only a higher one for 25. It found one for 1 of the 2 that had none.", "In 14 random cases with no spin in the narrower cells, VASP's r²SCAN+rVV10 gave the saddles' heights over their two ends within 0.008 eV of this program's on average (1.0% of their mean size), and 0.04 eV at worst."], "search": "The learned potential PET-MAD relaxed 68 starts, and then 32 changes to the lowest. Some were set aside, as it bonded to a spectator (6 starts). Another learned potential relaxed the lowest again. DFT relaxed 5 of the proposed structures.", "reaction": "H2O(g) → O* + H2(g)", "its_energy_eV": {"covered": {"rev-vdW-DF2": -1.39, "r²SCAN+rVV10": -1.52, "optB88-vdW": -1.38, "RPBE": -0.76, "range": "0.76 eV, 60% of their mean size (0.14 eV without RPBE)", "signs": "agree"}, "clean": {"rev-vdW-DF2": -1.82, "r²SCAN+rVV10": -1.94, "optB88-vdW": -1.89, "RPBE": -1.43}}, "rise_from_the_clean_face_eV": {"rev-vdW-DF2": 0.43, "r²SCAN+rVV10": 0.43, "optB88-vdW": 0.5, "RPBE": 0.66, "range": "0.23 eV, 46% of their mean size (0.07 eV without RPBE)", "signs": "agree"}, "in_rev-vdW-DF2": {"bonded": "O to 3 Mo", "bonded_on_the_clean_face": "O to 3 Mo", "bonds_to_the_slab_Å": {"O1–Mo(s)": [1.99, 2.04, 2.08]}, "bader_charge_e": -1.08, "work_function_eV": {"the_layer_alone": 4.52, "with_it": 4.43}, "wavenumbers_cm-1": "369 410 528", "to_the_nearest_spectators_Å": ["O1–I(l) 3.19", "O1–I(l) 3.29", "O1–I(l) 3.69"], "structure_Å": "O1 0.00 0.00 0.07; Mo(s) -1.07 -0.79 -1.52; Mo(s) 1.86 -0.20 -0.76; Mo(s) -0.06 1.75 -0.88; I(l) 1.03 -2.72 1.38; I(l) -2.90 0.81 1.38; I(l) 2.97 0.57 2.19"}, "run_times": ["a search for a fragment's layers with the learned potential PET-MAD (78 atoms): 1,413 s on 16 vCPUs (AMD EPYC).", "anneals by molecular dynamics, and relaxations with a learned potential, and not DFT (73 atoms): 92 s on one shared H100.", "relaxations with a learned potential, and not DFT, 2 runs (73 to 74 atoms): 1 s each on one shared H100.", "rev-vdW-DF2 relaxation of a slab in our DFT code, 10 runs (73 to 74 atoms): 63 to 240 s each on 16 vCPUs (AMD EPYC, Intel Xeon).", "rev-vdW-DF2 single point on a slab in our DFT code, with a search for lower electronic states, 3 runs (73 to 74 atoms): 36 to 508 s each on 16 vCPUs (AMD EPYC, Intel Xeon).", "a search for a fragment's poses with the learned potential PET-MAD (67 atoms): 57 s on 16 vCPUs (AMD EPYC).", "a search for a fragment's poses among spectators with the learned potential PET-MAD (74 atoms): 205 s on 16 vCPUs (Intel Xeon).", "r²SCAN+rVV10 single point on a slab in our DFT code, with a search for lower electronic states, 2 runs (73 to 74 atoms): 234 to 330 s each on 16 vCPUs (AMD EPYC, Intel Xeon).", "optB88-vdW single point on a slab in our DFT code, with a search for lower electronic states, 2 runs (73 to 74 atoms): 75 to 87 s each on 16 vCPUs (AMD EPYC, Intel Xeon).", "RPBE single point on a slab in our DFT code, with a search for lower electronic states, 2 runs (73 to 74 atoms): 60 to 74 s each on 16 vCPUs (AMD EPYC, Intel Xeon).", "rev-vdW-DF2 force constants of an adsorbate by finite differences in our DFT code (74 atoms): 89 s on 16 vCPUs (AMD EPYC)."]}